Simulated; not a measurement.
{"formula": "Na3Sc2PuSe6", "space_group": "C2/m", "property": "Bader charges", "method": {"name": "r²SCAN, with Bader's analysis of the density", "program": "our DFT code", "known_error": "In our tests on over 100 crystals, our DFT code's and VASP's mean charges of an element differed by 0.01 e in the median, and by about 0.3 e at most, in perchlorates, where our DFT code's match a calculation with all the electrons."}, "notes": ["A Bader charge is not an oxidation state: in a salt it's usually smaller, and in an alloy it also counts how the atoms share the space.", "Our own script averages the atoms' charges, and gives any maximum of the density on a bond between two like atoms of a non-metal or metalloid to those atoms.", "The values leave out spin–orbit coupling.", "The remaining notes are on the crystal's structure and ground state.", "A partly filled 5f shell has several states in r²SCAN, and a calculation can end in one that is up to 0.1 eV per atom above the lowest, with another gap and another ranking of the magnetic orders.", "r²SCAN puts the filled 5f levels of plutonium too high and the empty ones too low, so the real gap may be much wider than r²SCAN's.", "r²SCAN can choose the wrong magnetic order, or give one to a crystal that really has none."], "caution": "The crystal's structure or ground state is in some doubt; see the notes after the results.", "values": {"mean_charges_e": {"Na": 0.86, "Sc": 1.82, "Pu": 1.73, "Se": -1.33}, "mean_basin_volumes_Å3": {"Na": 9.6, "Sc": 11.0, "Pu": 21.1, "Se": 36.7}}, "structure": {"cell": {"a": 6.977, "b": 12.16, "c": 7.271, "beta": 108.89}, "sites": [["Na", "2a", 0, 0, 0], ["Na", "4g", 0, 0.337, 0], ["Sc", "4h", 0, 0.1674, 0.5], ["Pu", "2d", 0, 0.5, 0.5], ["Se", "4i", 0.2242, 0, 0.724], ["Se", "8j", 0.2499, 0.3244, 0.7238]], "relaxed_in": "r²SCAN", "starting_structure": "a calculated one from the Alexandria database"}, "ground_state": {"method": "r²SCAN", "program": "our DFT code", "energy_above_hull_meV_per_atom": 11, "magnetic_order": "ferromagnetic", "kind_of_order_is_decided_in_this_method": false}, "notes_on_the_results": {"notes": ["The remaining notes are on the crystal's structure and ground state.", "The ground state's moments on plutonium are the spins alone, without the orbital moments that spin–orbit coupling brings. The real moments on plutonium, and their order, may be quite different, or they may vanish.", "The magnetic order is undecided, since the lowest states are too close to rank with confidence.", "The gap depends on the order: in r²SCAN and on the same k-points, another state, with opposed spins and no net moment, has a gap that is 0.10 eV wider."]}, "run_times": {"this_property": ["Our DFT code, r²SCAN single point with Bader charges (12 atoms, 180 k-points, spin-polarised): 99 s on 16 vCPUs (Intel Xeon)."]}}